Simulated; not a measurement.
{"material": "amorphous Si₈₈H₁₂ at 2.258 g/cm³", "family": "covalent amorphous films", "design": {"base": "Si", "second": "H", "second_percent": 12, "third": null, "third_percent": 0, "fourth": null, "fourth_percent": 0, "packing": 99}, "nominal_atomic_percent": {"H": 12.0, "Si": 88.0}, "method": "One cell of this glass, which learned potentials quenched from the melt and DFT then relaxed. One cell's values scatter about the glass's. Springs hindered gas molecules from forming while it was hot, and where there is Si they also hinder any O from bonding to C or H. The density is an input. So fast a quench leaves far more dangling bonds than a real film has, and the composition may really crystallise or unmix. VASP then calculated the cells in r²SCAN+rVV10 at one k-point, without spin. A cell counts as relaxed if no force is over 0.15 eV/Å. A learned potential proposes how the ions follow a strain or a field, and directions in which it slides are pinned. That can leave one cell's modulus a fifth too high. The moduli are Voigt's averages, an upper bound. Neighbours are counted within 0.4 Å of the sum of their covalent radii but not across four-membered rings, and their means are over the atoms other than hydrogen. The mean bond length averages each kind of bond's median, and leaves out bonds to hydrogen. The formation energy is from the elements' crystals and molecules, whose runs had their own cutoff and k-meshes, with no correction. The electrons' responses are plain r²SCAN's. The spectrum is of independent electrons on a finer mesh, with the empty bands raised by HSE06's shift. The index is at 633 nm, from ε∞ in a finite field, with that spectrum's dispersion. A defect's absorption can pull a cell's index below √ε∞.", "check_against_measurements": {"summary": "Against measurements on deposited films, at their measured densities, this method's mean error, and its root-mean-square error in a change, were: Young's modulus 15% high and 31% (9 cases, and 4 with no value); index 31% high and 76% (10 cases, and 7 with no value); dielectric constant κ 4% low and 23% (13 cases, and 1 with no value). Over amorphous materials of all sorts, they were 1% high and 2% for 50 bond lengths, and 1% high and 13% for 53 coordination numbers. The index did no better than predicting no change. No formation energy or thermal conductivity was compared.", "properties": {"Young's modulus": {"bar": "missed, with an error in a change of 31%, against a bar of 22% and 143% for predicting no change", "least_change_taken_as_resolved": "37%"}, "dielectric constant κ": {"bar": "missed, with an error in a change of 23%, against a bar of 15% and 40% for predicting no change", "least_change_taken_as_resolved": "27%"}, "mean bond length": {"bar": "missed, with an error in a change of 2.7% among films, against a bar of 2% and 22% for predicting no change", "least_change_taken_as_resolved": "4%"}, "mean coordination number": {"bar": "missed, with an error in a change of 13% (15% among films), against a bar of 10% and 69% for predicting no change", "least_change_taken_as_resolved": "17%"}}, "failed": {"refractive index": "an error in a change of 76%, against a bar of 3.5% and 18% for predicting no change"}}, "atoms_in_the_cell": {"H": 14, "Si": 98}, "density_g_per_cm3": 2.258, "youngs_modulus_gpa": 101.863, "mean_coordination": 4.0, "mean_bond_length_angstrom": 2.335, "formation_energy_ev_per_atom": 0.241, "pressure_gpa": 2.521, "bulk_modulus_gpa": 77.69, "shear_modulus_gpa": 39.745, "hse06_gap_between_levels_at_gamma_ev": 0.271, "failures": ["It gave no response to a field. Its gap in r²SCAN is under 0.25 eV, which is too narrow for a finite field."], "structure_from_the_learned_potential": {"cubic_cell_side_angstrom": 12.671, "positions_angstrom": {"H": [[8.169, 4.907, 2.177], [6.466, 6.502, 2.545], [8.071, 8.257, 6.919], [8.167, 6.139, 7.704], [7.725, 6.945, 4.166], [12.442, 0.349, 3.727], [10.738, 7.95, 3.916], [8.821, 5.125, 5.616], [9.812, 6.01, 3.626], [6.659, 6.394, 6.638], [9.024, 6.307, 1.143], [11.706, 5.231, 2.042], [7.223, 4.273, 6.277], [3.572, 6.098, 4.929]], "Si": [[8.19, 12.026, 8.414], [11.218, 9.259, 3.406], [3.178, 4.66, 4.799], [5.094, 10.819, 6.253], [12.296, 2.988, 6.887], [10.043, 0.239, 12.281], [0.606, 0.959, 6.155], [7.651, 2.719, 0.214], [10.097, 5.589, 5.015], [0.522, 5.426, 2.089], [6.51, 11.466, 2.761], [1.867, 8.438, 4.379], [11.074, 2.315, 12.075], [1.483, 3.906, 11.773], [5.171, 3.453, 10.173], [8.23, 3.441, 2.397], [3.402, 2.728, 8.701], [4.277, 3.991, 2.885], [10.742, 9.22, 6.602], [4.25, 1.29, 0.58], [0.317, 4.555, 8.489], [6.28, 8.7, 0.207], [3.447, 0.539, 7.965], [8.326, 7.007, 10.804], [6.323, 3.21, 6.789], [11.39, 7.415, 12.123], [1.167, 11.144, 1.801], [12.432, 2.893, 10.219], [9.0, 5.848, 8.891], [0.594, 8.973, 2.45], [5.352, 7.069, 1.743], [11.588, 3.836, 4.845], [1.447, 11.773, 7.737], [4.22, 0.324, 5.783], [11.75, 11.439, 11.423], [5.389, 8.741, 5.178], [7.59, 9.492, 2.136], [6.255, 3.101, 3.522], [4.025, 6.069, 7.931], [10.768, 2.386, 8.542], [6.794, 0.565, 9.789], [10.666, 9.567, 8.864], [0.895, 5.006, 4.351], [2.998, 0.399, 11.443], [8.338, 9.9, 9.297], [9.002, 3.629, 9.469], [4.717, 10.44, 0.288], [6.318, 8.691, 8.934], [5.672, 7.419, 7.059], [4.436, 5.13, 0.856], [2.923, 9.922, 11.489], [7.474, 8.409, 4.166], [2.978, 2.156, 2.411], [4.026, 8.266, 3.409], [4.683, 10.283, 8.52], [5.997, 12.367, 0.668], [10.056, 12.27, 1.892], [9.564, 6.025, 12.457], [9.692, 0.641, 3.951], [1.764, 6.374, 7.897], [10.329, 0.192, 7.958], [11.915, 11.54, 9.047], [6.958, 2.71, 8.972], [3.017, 5.637, 11.756], [6.064, 7.363, 10.853], [11.144, 0.018, 5.704], [1.571, 10.499, 5.497], [11.918, 10.564, 5.206], [2.402, 1.037, 4.46], [9.801, 10.018, 1.801], [10.362, 2.718, 3.165], [11.983, 2.199, 1.506], [1.918, 2.148, 10.346], [2.159, 7.741, 11.755], [1.37, 11.491, 12.211], [0.866, 6.838, 5.756], [1.364, 7.988, 9.524], [11.304, 7.05, 6.301], [7.568, 12.639, 4.535], [4.352, 10.488, 2.673], [11.23, 6.096, 8.403], [12.264, 0.036, 2.276], [0.623, 7.371, 0.783], [2.494, 9.989, 9.152], [8.557, 9.3, 5.974], [7.394, 11.271, 6.381], [11.773, 7.793, 9.851], [1.264, 3.364, 1.331], [8.391, 9.271, 11.485], [2.509, 11.59, 3.617], [6.088, 1.577, 5.18], [4.634, 12.299, 9.741], [9.366, 3.814, 11.785], [10.55, 9.567, 12.337], [7.712, 0.537, 11.963], [5.401, 3.221, 12.497], [4.104, 4.02, 6.888], [4.631, 5.679, 10.125]]}}, "structure_relaxed_by_dft": {"cubic_cell_side_angstrom": 12.671, "positions_angstrom": {"H": [[8.088, 4.906, 2.144], [6.472, 6.521, 2.57], [8.096, 8.276, 6.969], [8.173, 6.177, 7.703], [7.744, 6.901, 4.213], [12.4, 0.396, 3.713], [10.729, 7.937, 3.927], [8.841, 5.086, 5.572], [9.832, 6.019, 3.573], [6.657, 6.359, 6.61], [9.055, 6.308, 1.199], [11.701, 5.224, 2.037], [7.207, 4.319, 6.285], [3.596, 6.115, 4.951]], "Si": [[8.155, 12.007, 8.408], [11.211, 9.248, 3.419], [3.178, 4.674, 4.826], [5.086, 10.817, 6.257], [12.27, 2.984, 6.86], [10.062, 0.262, 12.277], [0.575, 0.943, 6.179], [7.648, 2.714, 0.19], [10.106, 5.586, 4.969], [0.524, 5.426, 2.092], [6.504, 11.444, 2.766], [1.873, 8.421, 4.365], [11.117, 2.336, 12.05], [1.393, 3.991, 11.788], [5.164, 3.466, 10.153], [8.246, 3.443, 2.378], [3.397, 2.721, 8.702], [4.296, 4.063, 2.885], [10.759, 9.227, 6.616], [4.256, 1.284, 0.603], [0.313, 4.525, 8.47], [6.322, 8.755, 0.178], [3.456, 0.527, 7.994], [8.331, 6.975, 10.844], [6.314, 3.239, 6.791], [11.406, 7.395, 12.135], [1.14, 11.143, 1.822], [12.403, 2.784, 10.109], [8.999, 5.871, 8.893], [0.582, 8.957, 2.45], [5.386, 7.103, 1.726], [11.603, 3.83, 4.811], [1.458, 11.768, 7.753], [4.217, 0.327, 5.809], [11.75, 11.438, 11.427], [5.392, 8.726, 5.177], [7.607, 9.467, 2.181], [6.25, 3.083, 3.509], [4.0, 6.091, 7.935], [10.714, 2.359, 8.475], [6.781, 0.571, 9.782], [10.662, 9.57, 8.886], [0.908, 5.001, 4.343], [2.994, 0.43, 11.446], [8.326, 9.904, 9.327], [9.006, 3.64, 9.456], [4.723, 10.461, 0.266], [6.327, 8.675, 8.921], [5.679, 7.394, 7.05], [4.476, 5.149, 0.822], [2.923, 9.945, 11.479], [7.488, 8.367, 4.201], [3.014, 2.17, 2.46], [4.027, 8.292, 3.393], [4.685, 10.269, 8.531], [6.016, 12.372, 0.674], [10.013, 12.277, 1.88], [9.585, 6.01, 12.509], [9.676, 0.639, 3.93], [1.738, 6.374, 7.906], [10.287, 0.153, 7.939], [11.902, 11.556, 9.056], [6.963, 2.718, 8.976], [3.016, 5.656, 11.77], [6.079, 7.341, 10.839], [11.122, 12.666, 5.69], [1.607, 10.477, 5.519], [11.94, 10.554, 5.201], [2.386, 1.05, 4.495], [9.811, 10.012, 1.798], [10.38, 2.709, 3.139], [12.02, 2.19, 1.484], [1.92, 2.223, 10.378], [2.177, 7.766, 11.75], [1.374, 11.513, 12.231], [0.86, 6.834, 5.759], [1.342, 8.006, 9.524], [11.283, 7.039, 6.302], [7.559, 12.635, 4.539], [4.323, 10.522, 2.656], [11.235, 6.074, 8.406], [12.226, 0.031, 2.268], [0.652, 7.358, 0.781], [2.486, 9.993, 9.137], [8.571, 9.298, 5.981], [7.388, 11.253, 6.37], [11.751, 7.779, 9.855], [1.31, 3.374, 1.34], [8.425, 9.248, 11.509], [2.497, 11.599, 3.633], [6.075, 1.569, 5.199], [4.633, 12.28, 9.767], [9.387, 3.814, 11.784], [10.581, 9.552, 12.351], [7.733, 0.524, 11.949], [5.393, 3.212, 12.477], [4.089, 4.031, 6.906], [4.626, 5.692, 10.124]]}}, "run_times": ["melt and quenches on learned NEPs in LAMMPS, and an anneal on PET-MAD-S 1.6, 6 runs (105 to 112 atoms): 2,363 to 4,936 s each on 4 vCPUs (AMD EPYC, Intel Xeon).", "r²SCAN+rVV10 relaxation in VASP, 6 runs (105 to 112 atoms): 271 to 1,132 s each on 16 vCPUs (AMD EPYC, Intel Xeon).", "r²SCAN response to a field in VASP, with no result, 2 runs: 49 to 50 s each on 16 vCPUs (AMD EPYC).", "r²SCAN+rVV10 elastic constants in VASP, 6 runs (105 to 112 atoms): 395 to 740 s each on 16 vCPUs (AMD EPYC, Intel Xeon).", "HSE06 levels in VASP, 4 runs (106 to 112 atoms): 51 to 103 s each on 16 vCPUs (AMD EPYC, Intel Xeon).", "r²SCAN optical spectrum in VASP, 4 runs (106 to 112 atoms): 231 to 448 s each on 16 vCPUs (AMD EPYC, Intel Xeon).", "r²SCAN response to a field in VASP, 2 runs (106 to 112 atoms): 541 to 1,852 s each on 16 vCPUs (AMD EPYC, Intel Xeon).", "r²SCAN+rVV10 force constants in VASP, 2 runs (106 to 112 atoms): 347 to 587 s each on 16 vCPUs (AMD EPYC)."]}